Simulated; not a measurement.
{"formula": "Co3OF5", "space_group": "Cm", "property": "a calculation that gave no result", "of": {"calculation": "magnetocrystalline anisotropy", "settings": {"functional": "r2SCAN", "self-consistent": false}}, "method": {"name": "magnetocrystalline anisotropy, for the crystal as relaxed in r²SCAN+U (U = 2.3 eV on Co)", "program": "dft"}, "notes": ["The remaining notes are on the crystal's structure and ground state.", "In our tests on five chlorides and bromides, the gap in r²SCAN with a U was up to 1.5 eV too narrow. We have tested no fluoride, whose gap may be several eV too narrow.", "r²SCAN+U can choose the wrong magnetic order, or give one to a crystal that really has none."], "structure": {"cell": {"a": 8.991, "b": 6.696, "c": 7.156, "beta": 109.6}, "sites": [["Co", "2a", 0, 0, 0], ["Co", "2a", -0.0019, 0, 0.5224], ["Co", "2a", 0.3186, 0, 0.8639], ["Co", "2a", 0.3342, 0, 0.3361], ["Co", "2a", 0.6522, 0, 0.1862], ["Co", "2a", 0.6578, 0, 0.6863], ["O", "2a", 0.0906, 0, 0.8197], ["O", "2a", 0.4229, 0, 0.1558], ["F", "2a", 0.2349, 0, 0.5479], ["F", "2a", 0.5523, 0, 0.8867], ["F", "2a", 0.763, 0, 0.4827], ["F", "2a", 0.8935, 0, 0.2106], ["F", "4b", 0.1556, 0.1932, 0.1909], ["F", "4b", 0.3265, 0.3059, 0.8561], ["F", "4b", 0.4907, 0.1965, 0.516]], "relaxed_in": "r²SCAN+U (U = 2.3 eV on Co)", "starting_structure": "a calculated one from the Materials Project"}, "ground_state": {"method": "r²SCAN+U", "program": "dft", "energy_above_hull_meV_per_atom": 46, "magnetic_order": "ferrimagnetic", "kind_of_order_is_decided_in_this_method": false}, "notes_on_the_results": {"notes": ["The anisotropy is not settled, since the spins' response to spin–orbit coupling comes out unstable. An unstable response may be the method's fault, or the calculated collinear order may be no minimum."]}, "run_times": {"this_calculation": ["r²SCAN single point with force-theorem magnetic anisotropy, stopped by an error, 3 runs (18 atoms, 48 k-points, spin-polarised): 65 s to 2.7 min each on 16 vCPUs (Intel Xeon), summing to 5.7 min."]}}